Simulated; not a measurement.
{"formula": "SrCaZn", "space_group": "I4mm", "property": "optical response and colour of a metal", "method": {"name": "r²SCAN", "program": "dft", "known_error": "In our tests on 21 metals, its reflectance near 633 nm missed the measured one by 4 percentage points in the median, but by 19 to 28 in copper, TiN and AuAl₂, and in an earlier test by 38 in VN."}, "notes": ["The spectrum is that of independent particles, without local fields or spin–orbit coupling. The free electrons' damping isn't calculated, but taken as 0.1 eV. The transitions between bands are smeared by 0.1 eV, and their lifetimes, which would smooth peaks and dips, are left out.", "A reflectance is a flat surface's at normal incidence, and the colour is that of its mirror reflection in daylight. They and ε are means over polarisations. The film is free-standing and has that mean ε, and the sunlight is AM1.5G. The sphere is far smaller than the wavelength, and a value for a range is a mean over photon energy.", "The lowest plasmon is taken as the first energy at which ε₁ rises through zero with an ε₂ under 2, or under 5 if that zero is sharp. The strongest peak of energy loss can lie far higher. Over 8 eV ε₁ often grazes zero, so the plasmon can be many eV wide, and another zero could have counted. Its energy hasn't been tested against measurement."], "structure": {"cell": {"a": 3.833, "c": 13.734}, "sites": [["Sr", "2a", 0, 0, 0], ["Ca", "2a", 0, 0, 0.2644], ["Zn", "2a", 0, 0, 0.6441]], "relaxed_in": "r²SCAN", "starting_structure": "a calculated one from the Open Quantum Materials Database"}, "values": {"unscreened_plasma_energy_of_free_electrons_eV": 3.96, "polarisation_of_plasmon_and_onset": "none, as they are those of the mean ε", "lowest_plasmon_eV": 9.44, "interband_onset_eV": null, "reflectance_percent": {"450 nm": 51, "550 nm": 75, "633 nm": 73, "650 nm": 73}, "permittivity_at_633_nm": {"ε1": -11, "ε2": 7.3}, "interband_ε2": {"0.5 eV": 57, "0.75 eV": 34, "1 eV": 18, "1.25 eV": 16, "1.5 eV": 15, "2 eV": 6.7, "3 eV": 3.0, "5 eV": 3.6}, "plasmonic_quality_−ε1/ε2_at_633_nm": 1.5, "colour_CIELAB": {"L*": 88, "a*": -6, "b*": 19, "C*": 20}, "sunlight_absorbed_by_an_opaque_piece_percent": 32, "daylight_through_a_10_nm_film_percent": 55, "width_of_hyperbolic_range_eV": 0.0, "absorption_of_a_small_sphere_in_water_um2_per_um3": {"400 to 700 nm": 53, "700 to 1350 nm": 6.6}, "mean_interband_ε2_from_800_to_2500_nm": 25}, "ground_state": {"method": "r²SCAN", "program": "dft", "energy_above_hull_meV_per_atom": 28, "magnetic_order": "none"}, "notes_on_the_results": {"notes": ["The free electrons' plasma energy is 3.96 eV (4.0 across c and 3.9 along c). With the transitions between bands, the lowest plasmon lies at 9.44 eV, where the mean ε₁ rises through zero and ε₂, with the free electrons' part, is 0.50.", "Up to 8 eV, the mean ε₂ of the transitions between bands has a local peak of 3.8 at 3.6 eV. It is already over 1 at 0.3 eV, the lowest energy that is looked at, so no onset is given. A clear window, in which it stays under 1 just above the plasmon, is looked for only where the plasmon lies under 5 eV.", "At 633 nm, depending on the polarisation, it reflects 76% across c and 68% along c, a contrast of 8 points.", "Between 0.5 and 5 eV, a small sphere of it in water absorbs with its most prominent peak at 2.96 eV, where its cross-section for each volume is 87 μm² per μm³ and ε is −2.8 + 3.1i for the polarisation that absorbs most. The sphere's plasmon needs ε₁ near −3.5 and a small ε₂.", "From 4.01 eV to 4.42 eV, ε₁ is negative for one polarisation and positive for another, and that is the widest of several such stretches. But to count as hyperbolic it has to be larger in size than ε₂ in both, and no such range is 0.05 eV wide. Within that stretch it comes nearest at 4.21 eV, where ε is −0.72 + 3.5i across c and 0.75 + 3.6i along c."]}, "run_times": {"this_property": ["r²SCAN single point with independent-particle optics (3 atoms, 576 k-points, 55 bands, k·p interpolation between the k-points): 33 s on 4 vCPUs (AMD EPYC)."]}}